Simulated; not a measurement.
{"title": "CF₃I breaking its C–I bond, on bare MgO(100)", "sort": "an etchant's dissociation", "process": "chemical etching, by neutral molecules or atoms in a vacuum, with no ions, light or solvent", "equation": "the surface + CF₃I(g) → CF₃ (on 2 Mg and 1 O) + I (on 2 Mg), with the surface's Mg33–O81 parted", "notation": "A star marks an atom that is bound to the rest of the solid, a dot a dangling bond, and (g) one molecule or atom in the gas.", "surface": "bare MgO(100).", "molecules": ["CF₃I, trifluoroiodomethane"], "series": [{"series": "A molecule breaks one of its bonds on a bare surface (the surface: bare MgO(100))", "what_changes": "the etchant", "here": "CF₃I"}, {"series": "A molecule breaks one of its bonds on a bare surface (the etchant: CF₃I)", "what_changes": "the surface and its site", "here": "bare MgO(100)"}], "method": {"slab": "The slab was cut from the bulk crystal, with 3 planes, of which the lowest is held. Its back is bare and relaxed. For this record DFT relaxed all but the 32 held atoms of the slab's 96 (Mg₄₈O₄₈), in a periodic cell of 11.87 by 11.87 Å at 90° (1.41 nm²) that is 22.5 Å high. The cell's sides and the held atoms' places were set beforehand, with our DFT code, another plane-wave PAW code.", "dft": "Plane-wave PAW DFT in VASP 6.6.1, with a cutoff of 500 eV, the Γ point alone, Gaussian smearing of 0.01 eV and a dipole correction. Each gas is one molecule in a box, at the same cutoff. The PAW datasets are VASP's C_GW_new, F_GW_new, I, Mg and O_GW_new, whose projectors are applied in real space on slabs. Structures were converged on r²SCAN+rVV10's own forces, to 0.03 eV/Å unless a doubt says otherwise, by our optimiser, in which a learned potential only chooses the next point. Each energy is then a single point from a fresh start, with its total moment held at a whole number. Where a closed shell on a slab had orbitals that polarise easily, or a narrow gap, a start with opposed moments was tried too, and a triplet if that won, if the gap was narrow or, in r²SCAN+rVV10, if one atom had filled and empty levels close together. A molecule with a small gap was tried at other total moments. Other methods began from r²SCAN+rVV10's moments, and on a slab kept an open shell's total. The lowest state is given, and that search can miss a lower one. The values in HSE06-D3(BJ), rev-vdW-DF2 and RPBE are such single points on r²SCAN+rVV10's structures, and not those methods' own minima or saddles. RPBE has no dispersion term, so can put a state that dispersion binds, as it does a large adsorbed molecule, far too high. Short launches in RPBE start each run, seed its spins, and print the charges of r²SCAN+rVV10's orbitals, which they then hold still. Their energies and forces, of which VASP can warn, aren't used. HSE06's exact exchange is on VASP's coarser grid (PRECFOCK = Fast), which by an estimate puts about 1% of such cases off by 0.02 to 0.05 eV, or over 10% of a small value.", "search": "Paths were searched with the potential PET-MAD (PET-MAD-S 1.6, learned from r²SCAN without spin), with D3(BJ) added. From 1 choice of reacting atoms it relaxed 96 poses with the bonds half made, tried to climb from 4 of them to saddles, and drove the bonds from 10 other starts, and found 12 paths, repeats included. 5 of the lowest paths were then tried in DFT. The record gives one that runs downhill from the gas if there is one, and otherwise the lowest, preferring those without side reactions. Each saddle has a negative curvature in DFT, and was followed down on both sides. A lower path, or another reaction altogether, may exist. Any barrier between the gas and the path's start wasn't searched for in DFT. Beside those counts, a second search from 22 new starts, with another learned potential, offered DFT two further paths. The lowest product was sought from poses of the whole gas, and then by 208 relaxations in another learned potential, with the fragments set down at random sites or as in like cases' products. DFT relaxed 3 of the forms that those searches gave. The times that are listed leave out those searches' runs on the potentials.", "zero_point_terms": "They are harmonic, from the vibrations of 15 atoms at and around the reacting bonds, with all the others held. DFT's are from central differences of 0.03 Å, which soften the turning of an X–H, so that a free H₂'s or HF's reads up to about 200i cm⁻¹. "}, "known_errors": ["This sort of step hasn't been checked against measurements. Where 17 saddles from the same search were set against experiments, mostly for small molecules on silicon and metals, r²SCAN+rVV10's energy from the gas was off by 0.38 eV on average (70% of their mean size), and too low in 16. These checks, and any counts of repeated searches, are from calculations in our DFT code, another code. The quickest 26 of 28 steps that were searched afresh in both codes had the same sort of outcome, though in one a search found only a part of the path. Their r²SCAN+rVV10 barriers and other energies differed by a mean 0.018 eV (under 2%), and by at most 0.05 eV but for two reaction energies (0.13 and 0.28 eV), whose searches probably found different products. The other 2 weren't compared.", "In a random 44 steps with a whole barrier, a harder search from another seed moved that by a mean 0.04 eV (3%), and lowered no highest saddle by over 0.05 eV, but in two it found only a barrier 0.3 or 0.5 eV (5 or 48%) higher. Of eight with a partial or stray path, it lowered one by 1.05 eV (75% of those barriers' mean). Of 11 with no barrier, it gave a saddle in one. ", "Energies are electronic ones, extrapolated to no smearing, with no zero-point, thermal or entropy terms and no spin–orbit coupling. They hold for this slab and coverage, and the slab's size wasn't varied for this case.", "The usual search tries only some starts, at nearby pairs of sites, so for a dissociation it can miss a much easier route, such as an attack from another side or by a farther atom."], "doubts": ["Some of these results are doubtful; see the notes after them."], "reacting_bonds": {"mechanism_searched": "One C–I bond parts. The halves were drawn towards open atoms of the surface, but are free to end anywhere, or to part further.", "site_and_mechanism": "with I drawn to Mg and C to O", "bonds_to_break": ["I101–C97"], "pairs_that_the_search_drew_together": ["Mg65–I101", "O81–C97"]}, "outcome": "One saddle was found on the path.", "values": [{"quantity": "barrier", "definition": "The energy of the saddle less that of the path's start.", "eV": {"r²SCAN+rVV10": 2.12, "HSE06-D3(BJ)": 2.44, "rev-vdW-DF2": 2.02, "RPBE": 2.27}, "agreement": "The slab's 3 methods with dispersion span 0.42 eV, or 20% of r²SCAN+rVV10's value.", "zero_point_term_to_add_eV": {"r²SCAN+rVV10": -0.04}}, {"quantity": "saddle's energy from the gas", "definition": "The energy of the saddle less that of the reactants apart. It's negative where the saddle lies below the gas's level.", "eV": {"r²SCAN+rVV10": 1.67, "HSE06-D3(BJ)": 1.89, "rev-vdW-DF2": 1.68, "RPBE": 2.53}, "agreement": "The slab's 3 methods with dispersion agree on the sign, and span 0.22 eV, or 13% of r²SCAN+rVV10's value. RPBE, without dispersion, has the same sign as r²SCAN+rVV10.", "zero_point_term_to_add_eV": {"r²SCAN+rVV10": -0.03}}, {"quantity": "reverse barrier", "definition": "The energy of the saddle less that of the path's end.", "eV": {"r²SCAN+rVV10": 3.34, "HSE06-D3(BJ)": 3.75, "rev-vdW-DF2": 2.95, "RPBE": 3.11}, "agreement": "The slab's 3 methods with dispersion span 0.80 eV, or 24% of r²SCAN+rVV10's value.", "zero_point_term_to_add_eV": {"r²SCAN+rVV10": -0.09}}, {"quantity": "largest rise", "definition": "Each method's own largest rise from one state to a later one, between the reactants and the products, among the states that it calculated. In r²SCAN+rVV10 it's from the path's start to the saddle.", "eV": {"r²SCAN+rVV10": 2.12, "HSE06-D3(BJ)": 2.44, "rev-vdW-DF2": 2.02, "RPBE": 2.53}, "agreement": "The slab's 3 methods with dispersion span 0.42 eV, or 20% of r²SCAN+rVV10's value.", "zero_point_term_to_add_eV": {"r²SCAN+rVV10": -0.04}}, {"quantity": "adsorption energy", "definition": "The energy of the path's start less that of the reactants apart. It's negative where the gas binds, before it reacts. Only places near the reacting sites were searched.", "eV": {"r²SCAN+rVV10": -0.45, "HSE06-D3(BJ)": -0.55, "rev-vdW-DF2": -0.33, "RPBE": 0.26}, "agreement": "The slab's 3 methods with dispersion agree on the sign, and span 0.22 eV, or 49% of r²SCAN+rVV10's value. RPBE, without dispersion, has the opposite sign to r²SCAN+rVV10.", "zero_point_term_to_add_eV": {"r²SCAN+rVV10": 0.01}}, {"quantity": "reaction energy", "definition": "The energy of the path's end less that of the reactants apart. It's negative where the step releases energy. The product is the minimum in which this path ends, and may not be the lowest.", "eV": {"r²SCAN+rVV10": -1.66, "HSE06-D3(BJ)": -1.86, "rev-vdW-DF2": -1.27, "RPBE": -0.58}, "agreement": "The slab's 3 methods with dispersion agree on the sign, and span 0.59 eV, or 36% of r²SCAN+rVV10's value. RPBE, without dispersion, has the same sign as r²SCAN+rVV10.", "zero_point_term_to_add_eV": {"r²SCAN+rVV10": 0.05}}], "rate_constants": {"about": "log₁₀ of rates in s⁻¹ over one saddle at one site, by harmonic transition-state theory. Each takes its method's energies, and r²SCAN+rVV10's quantum vibrations of the atoms that the zero-point terms cover, with those under 50 cm⁻¹ raised to that. The spread is that of the methods with dispersion. It isn't the whole error, since tunnelling, other paths, anharmonic motion and the other atoms' entropy are left out. None is given where a barrier is too low for the theory, or from a molecule that the method binds by under 3kT. They haven't been checked against measurements, and aren't rates of growth or etching.", "tables": [{"of": "From the gas over the saddle. It's for a free site and an ideal gas at 1 Torr, and holds while adsorbed molecules mostly desorb again. None is given where they would mostly fill the site.", "rates": [{"celsius": 25, "log10_per_second": {"r²SCAN+rVV10": -27.6, "HSE06-D3(BJ)": -31.3, "rev-vdW-DF2": -27.8, "RPBE": -42.0}, "spread_in_decades": 3.7}, {"celsius": 250, "log10_per_second": {"r²SCAN+rVV10": -15.2, "HSE06-D3(BJ)": -17.3, "rev-vdW-DF2": -15.3, "RPBE": -23.4}, "spread_in_decades": 2.1}, {"celsius": 600, "log10_per_second": {"r²SCAN+rVV10": -8.4, "HSE06-D3(BJ)": -9.6, "rev-vdW-DF2": -8.4, "RPBE": -13.3}, "spread_in_decades": 1.2}]}, {"of": "From the path's start over the saddle. The molecule can desorb instead, so this doesn't rank gases by how readily they react.", "rates": [{"celsius": 25, "log10_per_second": {"r²SCAN+rVV10": -22.8, "HSE06-D3(BJ)": -28.2, "rev-vdW-DF2": -21.1, "RPBE": null}, "spread_in_decades": 7.1}, {"celsius": 250, "log10_per_second": {"r²SCAN+rVV10": -7.6, "HSE06-D3(BJ)": -10.7, "rev-vdW-DF2": -6.6, "RPBE": null}, "spread_in_decades": 4.1}, {"celsius": 600, "log10_per_second": {"r²SCAN+rVV10": 0.5, "HSE06-D3(BJ)": -1.4, "rev-vdW-DF2": 1.1, "RPBE": null}, "spread_in_decades": 2.5}]}, {"of": "Backwards from the path's end over the saddle.", "rates": [{"celsius": 25, "log10_per_second": {"r²SCAN+rVV10": -42.5, "HSE06-D3(BJ)": -49.6, "rev-vdW-DF2": -36.1, "RPBE": -38.7}, "spread_in_decades": 13.5}, {"celsius": 250, "log10_per_second": {"r²SCAN+rVV10": -18.7, "HSE06-D3(BJ)": -22.8, "rev-vdW-DF2": -15.1, "RPBE": -16.6}, "spread_in_decades": 7.7}, {"celsius": 600, "log10_per_second": {"r²SCAN+rVV10": -6.0, "HSE06-D3(BJ)": -8.4, "rev-vdW-DF2": -3.8, "RPBE": -4.7}, "spread_in_decades": 4.6}]}]}, "notes": ["A separate search over sites and conformers found no product of this equation alone that lies more than 0.05 eV below this path's."], "states": {"about": "All of these are r²SCAN+rVV10's, unless a key names another method. An atom's number is its place in the cell, and a bonded neighbour is any atom within about 1.3 times the sum of the covalent radii, which at a saddle can be a mere contact. Energies count from the surface before the step, with any arriving gas far away. An imaginary wavenumber is from DFT's curvature along a direction that the optimiser's model gave, so its size is roughly a lower limit. Stiff vibrations are the harmonic ones above 1300 cm⁻¹, of the atoms around the reacting bonds alone. A slab's gap and edges are those of the whole thin slab at its k-points, surface states and underside included, so they aren't the material's own. Where a molecule has no bound empty level, its LUMO is a state of its box. The dipole is the whole cell's, and is positive where its positive end is on top. Bader's charges are from VASP's smooth valence density, in basins that critic2 found, and in tests lay up to 0.23 e from those of our DFT code (about 6% of Si's, and 10% of H's). ", "in_order": [{"state": "the surface before the step", "is": "a minimum", "bonded_neighbours_Å": {"Mg65": "O49 2.07, O93 2.10, O84 2.10, O96 2.10, O81 2.10", "O81": "Mg69 2.10, Mg66 2.10, Mg70 2.10, Mg65 2.10, Mg33 2.12"}, "bader_charges_e": {"Mg65": 1.67, "O81": -1.67}, "gap_eV": {"r²SCAN+rVV10": 4.07, "HSE06-D3(BJ)": 4.87}, "band_edges_from_the_vacuum_eV": {"r²SCAN+rVV10": {"highest_filled": -5.46, "lowest_empty": -1.39}, "HSE06-D3(BJ)": {"highest_filled": -6.11, "lowest_empty": -1.24}}, "dipole_e_Å": -0.01}, {"state": "the arriving gas", "is": "a molecule of CIF₃", "lengths_Å": {"I101–C97": 2.16}, "bonded_neighbours_Å": {"C97": "F99 1.33, F100 1.33, F98 1.33, I101 2.16", "I101": "C97 2.16"}, "bader_charges_e": {"C97": 1.85, "I101": 0.13}, "homo_lumo_gap_eV": {"r²SCAN+rVV10": 4.69, "HSE06-D3(BJ)": 5.58}}, {"state": "the path's start", "is": "a minimum", "energy_eV": -0.45, "lengths_Å": {"I101–C97": 2.15, "Mg65–I101": 3.44, "O81–C97": 3.36}, "bonded_neighbours_Å": {"Mg65": "O49 2.08, O93 2.10, O96 2.10, O81 2.10, O84 2.10", "O81": "Mg70 2.10, Mg69 2.10, Mg66 2.10, Mg65 2.10, Mg33 2.10", "C97": "F100 1.33, F98 1.34, F99 1.34, I101 2.15", "I101": "C97 2.15"}, "bader_charges_e": {"Mg65": 1.67, "O81": -1.66, "C97": 1.83, "I101": 0.13, "sum over the atoms from the gas": -0.05}, "gap_eV": {"r²SCAN+rVV10": 2.5, "HSE06-D3(BJ)": 3.55}, "dipole_e_Å": 0.08, "other_bonds_since_the_reactants": "Mg66–F99 formed"}, {"state": "the saddle", "is": "a saddle", "energy_eV": 1.67, "lengths_Å": {"I101–C97": 2.76, "Mg65–I101": 2.86, "O81–C97": 2.05}, "imaginary_wavenumber_per_cm": 267, "bonded_neighbours_Å": {"Mg65": "O96 2.06, O93 2.12, O84 2.12, O49 2.16, O81 2.20, I101 2.86", "O81": "Mg69 2.19, Mg65 2.20, Mg66 2.21, Mg70 2.21", "C97": "F100 1.34, F99 1.34, F98 1.38", "I101": "Mg65 2.86"}, "bader_charges_e": {"Mg65": 1.67, "O81": -1.32, "C97": 1.92, "I101": -0.36, "sum over the atoms from the gas": -0.45}, "gap_eV": {"r²SCAN+rVV10": 1.27, "HSE06-D3(BJ)": 2.07}, "dipole_e_Å": -0.58, "other_bonds_since_the_reactants": "Mg66–F99 and Mg70–F98 formed, and Mg33–O81 parted"}, {"state": "the path's end", "is": "a minimum", "energy_eV": -1.66, "lengths_Å": {"I101–C97": 4.19, "Mg65–I101": 3.3, "O81–C97": 1.31}, "stiff_vibrations_per_cm": [1307], "bonded_neighbours_Å": {"Mg65": "O96 1.97, O93 2.08, O84 2.13, O49 2.21, O81 2.36, I101 3.30", "O81": "C97 1.31, Mg69 2.28, Mg70 2.35, Mg65 2.36, Mg66 2.39", "C97": "O81 1.31, F100 1.33, F99 1.37, F98 1.40", "I101": "Mg77 2.90, Mg65 3.30"}, "bader_charges_e": {"Mg65": 1.68, "O81": -1.43, "C97": 2.49, "I101": -0.84, "sum over the atoms from the gas": -0.37}, "gap_eV": {"r²SCAN+rVV10": 2.77, "HSE06-D3(BJ)": 3.25}, "dipole_e_Å": -1.15, "other_bonds_since_the_reactants": "Mg66–F99, Mg70–F98 and Mg77–I101 formed, and Mg33–O81 parted"}]}, "structures": {"about": "Positions in Å of the reacting groups and the atoms that hold them, with the vacuum along +z. The minima and saddles are r²SCAN+rVV10's. The slab is periodic in its plane, so two bonded atoms may be printed a cell apart.", "the path's start": "Mg33 13.33 13.34 8.12; O49 11.85 11.86 8.12; Mg65 11.84 11.86 10.19; Mg66 11.84 14.83 10.19; Mg69 14.81 11.86 10.19; Mg70 14.81 14.83 10.19; Mg77 8.88 11.86 10.19; O81 13.33 13.34 10.22; O84 13.33 10.37 10.23; O93 10.36 13.34 10.23; O96 10.36 10.37 10.23; C97 13.06 14.28 13.43; F98 14.21 14.68 12.89; F99 12.05 14.81 12.72; F100 12.99 14.77 14.66; I101 12.92 12.13 13.45", "the saddle": "Mg33 13.33 13.34 8.04; O49 11.87 11.88 8.15; Mg65 11.79 11.80 10.30; Mg66 11.79 14.87 10.24; Mg69 14.84 11.81 10.24; Mg70 14.86 14.87 10.22; Mg77 8.88 11.86 10.20; O81 13.33 13.34 10.64; O84 13.35 10.36 10.18; O93 10.36 13.35 10.21; O96 10.34 10.35 10.19; C97 13.36 13.93 12.60; F98 14.51 14.61 12.25; F99 12.31 14.76 12.45; F100 13.58 13.82 13.92; I101 12.00 11.59 13.14", "the path's end": "Mg33 13.32 13.34 7.99; O49 11.89 11.89 8.16; Mg65 11.67 11.74 10.35; Mg66 11.72 14.94 10.23; Mg69 14.91 11.75 10.22; Mg70 14.95 14.94 10.23; Mg77 8.87 11.84 10.39; O81 13.36 13.31 10.82; O84 13.33 10.41 10.25; O93 10.41 13.38 10.17; O96 10.35 10.30 10.12; C97 13.40 13.67 12.08; F98 14.49 14.51 12.33; F99 12.31 14.42 12.43; F100 13.51 12.67 12.95; I101 9.86 11.68 13.11"}, "notes_on_the_results": {"doubts": ["Another proposed path, which might be lower, came to nothing in DFT. A self-consistent calculation didn't converge."]}, "run_times": ["search for the step's paths with the learned potential PET-MAD and D3(BJ) (101 atoms): 1,181 s on 16 vCPUs (Intel Xeon).", "starts for a second search with the learned potential PET-MAD and D3(BJ) (101 atoms): 264 s on 8 vCPUs (AMD EPYC).", "searches for saddles and their ends with a learned potential, and not DFT (101 atoms): 51 s on one shared H100.", "single points on a second search's paths with the learned potential PET-MAD and D3(BJ) (101 atoms): 50 s on 4 vCPUs (AMD EPYC).", "r²SCAN+rVV10 relaxation in VASP, with the learned potential PET-MAD choosing the steps, 7 runs (96 to 101 atoms): 221 to 2,974 s each on 32 vCPUs (AMD EPYC, Intel Xeon).", "r²SCAN+rVV10 single point in VASP, after a rough start in RPBE, 10 runs (96 to 101 atoms): 172 to 782 s each on 32 vCPUs (AMD EPYC, Intel Xeon).", "r²SCAN+rVV10 relaxation of a molecule in VASP, with the learned potential PET-MAD choosing the steps (5 atoms): 181 s on 8 vCPUs (AMD EPYC).", "r²SCAN+rVV10 single point of a molecule in VASP, after a rough start in RPBE (5 atoms): 87 s on 8 vCPUs (Intel Xeon).", "r²SCAN+rVV10 search for saddles and their ends in VASP, with the learned potential PET-MAD choosing the steps (101 atoms): 21,418 s on 32 vCPUs (AMD EPYC).", "rev-vdW-DF2 single point of a molecule in VASP, after a rough start in RPBE (5 atoms): 42 s on 8 vCPUs (AMD EPYC).", "RPBE single point of a molecule in VASP, after a rough start in RPBE (5 atoms): 22 s on 8 vCPUs (AMD EPYC).", "HSE06-D3(BJ) single point of a molecule in VASP, after a rough start in RPBE (5 atoms): 36 s on 8 vCPUs (AMD EPYC).", "rev-vdW-DF2 single point in VASP, after a rough start in RPBE, 4 runs (96 to 101 atoms): 162 to 600 s each on 16 vCPUs (AMD EPYC, Intel Xeon).", "RPBE single point in VASP, after a rough start in RPBE, 4 runs (96 to 101 atoms): 127 to 453 s each on 16 vCPUs (AMD EPYC, Intel Xeon).", "HSE06-D3(BJ) single point in VASP, after a rough start in RPBE, 4 runs (96 to 101 atoms): 268 to 1,650 s each on 32 vCPUs (AMD EPYC).", "r²SCAN+rVV10 force constants by finite differences in VASP, 4 runs (96 to 101 atoms): 4,100 to 7,360 s each on 32 vCPUs (AMD EPYC, Intel Xeon).", "r²SCAN+rVV10 force constants by finite differences in VASP (5 atoms): 777 s on 8 vCPUs (AMD EPYC)."]}